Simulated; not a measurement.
{"film": "amorphous In–Zn oxide (In:Zn = 1:3)", "defect": "an oxygen vacancy", "method": "Plane-wave PAW DFT in VASP 6.6.1, with the potentials In_d, Ga_d_GW, Zn, O and H, at 450 eV, in a periodic amorphous cell of about 72 metal atoms, made self-consistent at the one k-point (¼, ¼, ¼). Each run begins with a rough one in PBEsol, which in a charged cell gives a BRMIX warning, as it starts from neutral atoms. Every run is a single point at a structure that r²SCAN relaxed in our DFT code, in a cell that a learned potential had quenched. A defect's structure is a minimum from a search about one site. It needn't be the lowest there, nor its charge the stable one. The cell has one defect for about 100 O, and a uniform background cancels any charge. Its O are matched to the perfect film's by the least movement, which also names any vacant site, and a distance from the defect is from the nearest of that site and its H. r²SCAN and LAK are meta-GGAs, and HSE06 is a screened hybrid. A shift is a core electron's binding energy, as XPS sees it, less its element's mean in the perfect cell. An initial-state shift has no hole, and is that of the depth of r²SCAN's 1s level, for the metals too. A shift with the hole comes from the cost in total energy of taking an electron from one atom's O 1s, In 3d, Ga 2p or Zn 2p shell and out of the cell, while the valence electrons relax, without spin, and the atoms and the other core electrons are held. That cost less the 1s level's depth is set against its mean over eight O, or two atoms of that metal, drawn at random from the perfect cell, and the difference is added to the initial-state shift. A defect's cell is aligned with the perfect one on the levels of the half of the atoms that lie furthest from the defect. The atoms described are any hydroxyl's O, the nearest metal to any H on metal and, where electrons are trapped, the nearby metal or pair of metals whose spheres gain most s electrons in r²SCAN. Beside an H, those must also match the metals that hold the electrons in our DFT code. If that leaves no O or no metal, the most changed one is added, which is that within 4 Å whose 1s level the defect moves most, up or down. In, Ga and Zn count as bonded to O within 2.65, 2.35 and 2.5 Å, and to H within 2.45, 2.2 and 2.25, and H to O within 1.3.", "film's_making": "The film is modelled by 7 cubic, periodic and stoichiometric cells of 153 atoms, with no surface and no hydrogen of their own. A learned potential cooled each from a melt, at 30 K/ps from 1,900 to 700 K, at no pressure. Most compositions were cooled more slowly, but those like this one then tend to crystallise. 3 more of this film's cells were dropped for beginning to crystallise. r²SCAN relaxed the cells to zero pressure, though a cube keeps a shear stress of about 1 GPa, and aged them: it put a vacancy (neutral, and +2) or a proton at each O, or a hydride beside each metal atom, relaxed, undid that and relaxed again, and kept any form that was over 0.04 eV lower with no O–O or metal–metal bond. A wider search can still find lower ones. A sputtered or ALD film isn't made so, and its structure may differ.", "known_errors": "An initial-state shift can have the wrong sign beside a defect: in our first 450 or so defects, r²SCAN's hole added 0.4 to 1.0 eV at a hydroxyl, and took 0.3 to 1.0 eV from a metal with trapped electrons, 0.2 ± 0.1 from a hydride's metal and 0.1 ± 0.2 from an O beside a vacancy. Beside a charged defect that was alone, with no free carriers, the shifts would be roughly 0.2 eV higher for each positive charge and lower for each negative one, which can be 100% of them, and that isn't added. The few drawn atoms leave the zero of the shifts with a hole unsure by about 0.04 eV, or 8% of a shift of 0.5 eV. In five defects' cells, a cutoff of 600 eV or four k-points moved r²SCAN's shifts by at most 0.01 eV, or 2% of their mean size. Between gases, such shifts were within about 5% of those of PySCF with all electrons, though each metal had only two or three gases. No larger cell was tried, and no second code has repeated a film.", "lab_check": "Against hydroxyls' measured O 1s shifts in eight crystalline hydroxides and oxyhydroxides, r²SCAN's were 14% (0.16 eV) off on average, mostly too small, which passes our bar of 25%. LAK's and HSE06's were 12% off. In amorphous InGaZnO₄, ZnGa₂O₄ and ZnAl₂O₄, seven separations of O 1s from a metal's line, less the same in that metal's own oxide, were 92% (0.23 eV) off in r²SCAN, which misses that bar, though the sources themselves scatter by 0.1 to 0.3 eV. The shifts of metal–metal bonds in GaSe and InSe had the right sign and were 33% too small, but are too few for a test. No shift at a vacancy or a hydride was checked.", "series": "XPS shifts: oxygen vacancies in amorphous In–Zn oxide (In:Zn = 1:3)", "cell": {"name": "cell 2, site 141", "atoms_with_no_defect": "In18 Zn54 O81", "side_Å": 12.27, "film's_density_g/cm³": 6.03}, "charge": "0", "metals_about_the_vacant_site_in_the_perfect_film": "InZn3", "atoms_within_4_Å_of_the_defect_or_described_below,_by_their_numbers_in_this_cell,_xyz_in_Å": "the vacant site: 0.00 0.00 0.00; Zn 18: 0.33 -1.26 1.21; Zn 56: 0.07 1.68 0.60; Zn 32: -1.81 0.03 -0.10; In 6: 1.40 0.05 -1.66; O 86: 1.37 -1.79 -0.36; O 143: -2.23 -0.13 1.91; Zn 61: 2.75 0.36 1.45; O 128: 1.92 2.12 1.34; O 142: 1.80 -0.97 2.51; O 91: -2.70 1.48 -1.09; O 90: 0.16 -1.60 -2.84; O 120: 0.22 1.42 -2.95; O 137: -0.10 3.32 -0.50; O 136: 3.36 -0.02 -0.40; O 150: -2.98 -1.34 -0.99; Zn 34: 0.49 -3.04 -1.55; O 76: -0.56 -2.78 2.13; O 133: -0.79 2.83 2.09; O 77: 2.49 2.13 -1.61; Zn 30: -1.60 1.23 3.12; Zn 57: -1.74 1.61 -3.02; In 15: -2.01 -1.83 -2.80; Zn 44: 3.36 -1.91 -0.52; Zn 31: -2.06 3.27 -0.68; O 121: -1.39 -3.53 -1.04", "about_this_form": ["In r²SCAN this form's highest filled level lies 0.3 to 0.7 eV under the conduction edge. ", "The film doesn't go back once this defect is undone, so its changes include a lasting rearrangement."], "atoms": [{"line": "O 1s of atom 90", "is": "the most changed O within 4 Å", "neighbours_(and_how_many_O_each_metal_has)": "Zn at 1.96 Å (4 O), In at 2.18 Å (6 O), In at 2.26 Å (6 O), In at 2.38 Å (6 O)", "from_the_defect_Å": 3.27, "in_the_perfect_film": "Zn at 1.92 Å (4 O), In at 2.23 Å (6 O), In at 2.24 Å (5 O), In at 2.38 Å (6 O)", "moved_from_there_Å": 0.17, "initial-state_shift_in_r²SCAN_eV": -0.37, "of_which_the_change_from_the_perfect_film_eV": -0.42, "shift_with_the_hole_eV": {"r²SCAN": -0.54, "LAK": -0.53, "HSE06": -0.55}}, {"line": "Zn 2p of atom 56", "is": "a metal with a share of the trapped electrons", "neighbours": "O at 1.98, 2.04 and 2.07 Å; nearest metal Zn at 2.60 Å", "from_the_defect_Å": 1.79, "in_the_perfect_film": "O at 1.95, 1.95, 2.00 and 2.02 Å; nearest metal Zn at 2.90 Å", "moved_from_there_Å": 0.18, "s_electrons_gained_in_r²SCAN": 0.05, "initial-state_shift_in_r²SCAN_eV": 0.89, "of_which_the_change_from_the_perfect_film_eV": 0.72, "shift_with_the_hole_eV": {"r²SCAN": 0.16, "LAK": 0.15, "HSE06": 0.1}}], "other_atoms_within_4_Å": {"columns": "the atom (and its neighbours), its distance from the defect in Å, its initial-state shift in r²SCAN, and the change in that from the perfect film, in eV", "rows": ["Zn 18 (3 O, was 4 O) 1.78 0.58 0.72", "Zn 32 (3 O, was 4 O) 1.81 0.86 0.77", "In 6 (6 O) 2.17 0.50 0.61", "O 86 (InZn3, was Zn4) 2.29 -0.03 0.33", "O 143 (InZn3) 2.94 0.19 -0.03", "Zn 61 (4 O) 3.12 -0.22 0.13", "O 128 (InZn3) 3.16 0.12 -0.03", "O 142 (InZn3) 3.24 0.20 0.13", "O 91 (Zn4) 3.26 -0.08 -0.03", "O 120 (In2Zn2) 3.28 -0.05 0.02", "O 137 (InZn3) 3.36 -0.25 -0.07", "O 136 (InZn3, was InZn2) 3.38 -0.49 0.04", "O 150 (InZn3) 3.42 -0.14 -0.16", "Zn 34 (4 O) 3.45 -0.42 -0.19", "O 76 (Zn4) 3.54 0.46 0.35", "O 133 (InZn4) 3.61 -0.58 -0.09", "O 77 (In3Zn) 3.65 -0.43 -0.07", "Zn 30 (4 O) 3.71 -0.29 -0.05", "Zn 57 (5 O) 3.84 -0.22 -0.01", "In 15 (6 O, was 5 O) 3.90 0.16 -0.06", "Zn 44 (4 O) 3.90 -0.17 -0.25", "Zn 31 (4 O) 3.93 -0.13 -0.02", "O 121 (InZn4) 3.93 -0.11 0.03"]}, "initial-state_shifts_in_r²SCAN_of_the_cell's_80_O": {"mean_change_from_the_perfect_film_of_the_14_within_4_Å_eV": 0.0, "greatest_eV": {"here": 0.56, "at_the_same_sites_in_the_perfect_film": 0.58}, "number_over_+0.8_eV": {"here": 0, "at_the_same_sites_in_the_perfect_film": 0}}, "mean_seconds_for_one_hole_on_16_vCPUs,_with_the_last_two_starting_from_r²SCAN's_orbitals": {"the start in PBEsol": 172, "r²SCAN": 316, "LAK": 420, "HSE06": 1830}, "run_times": ["r²SCAN ground state, with core levels and field gradients, in VASP, 2 runs (152 to 153 atoms): 330 to 473 s each on 16 vCPUs (Intel Xeon).", "single points with a core hole in r²SCAN, then LAK, then HSE06, in VASP, 2 runs (152 atoms): 2,692 to 2,785 s each on 16 vCPUs (AMD EPYC, Intel Xeon).", "LAK ground state, with core levels and field gradients, in VASP (152 atoms): 732 s on 16 vCPUs (Intel Xeon).", "HSE06 ground state, with core levels and field gradients, in VASP (152 atoms): 2,071 s on 16 vCPUs (AMD EPYC)."]}